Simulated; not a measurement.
{"formula": "C12H8Br2HgN4", "space_group": "P-1", "property": "Bader charges", "method": {"name": "r²SCAN+rVV10, with Bader's analysis of the density", "program": "our DFT code", "known_error": "In our tests on over 100 crystals, our DFT code's and VASP's mean charges of an element differed by 0.01 e in the median, and by about 0.3 e at most, in perchlorates, where our DFT code's match a calculation with all the electrons."}, "notes": ["Sites are numbered by element in the order of the structure's list, and are given only where an element's atoms differ by 0.05 e or more.", "A Bader charge is not an oxidation state: in a salt it's usually smaller, and in an alloy it also counts how the atoms share the space.", "Our own script averages the atoms' charges, and gives any maximum of the density on a bond between two like atoms of a non-metal or metalloid to those atoms.", "The values leave out spin–orbit coupling.", "The remaining notes are on the crystal's structure and ground state.", "In a crystal of molecules, the gap in r²SCAN+rVV10 was typically 35 to 45% narrower than by G₀W₀ in our tests."], "values": {"mean_charges_e": {"Hg": 0.79, "C": 0.36, "N": -1.29, "H": 0.11, "Br": -0.45}, "charges_of_unlike_sites_e": {"C1": 0.93, "C2": 0.62, "C3": 0.11, "C4": 0.0, "C5": 0.54, "C6": 0.01, "C7": 0.0, "C8": 0.0, "C9": 0.6, "C10": 0.95, "C11": 0.09, "C12": 0.53, "N1": -1.27, "N2": -1.32, "N3": -1.31, "N4": -1.26}, "mean_basin_volumes_Å3": {"Hg": 24.1, "C": 10.2, "N": 18.4, "H": 6.1, "Br": 39.7}}, "structure": {"cell": {"a": 8.634, "b": 8.993, "c": 9.806, "alpha": 80.41, "beta": 71.3, "gamma": 82}, "sites": [["Hg", "2i", 0.113, 0.1885, 0.2848], ["C", "2i", 0.0884, 0.2156, 0.8836], ["C", "2i", 0.1142, 0.178, 0.6357], ["C", "2i", 0.1547, 0.1315, 0.7642], ["C", "2i", 0.2636, 0.0027, 0.7735], ["C", "2i", 0.2812, 0.979, 0.5303], ["C", "2i", 0.3274, 0.9255, 0.654], ["C", "2i", 0.3422, 0.5401, 0.8665], ["C", "2i", 0.3612, 0.6444, 0.9477], ["C", "2i", 0.3759, 0.4359, 0.2797], ["C", "2i", 0.4665, 0.3931, 0.6614], ["C", "2i", 0.477, 0.4983, 0.7507], ["C", "2i", 0.4893, 0.2952, 0.09], ["N", "2i", 0.0375, 0.2833, 0.9818], ["N", "2i", 0.177, 0.1025, 0.5217], ["N", "2i", 0.3611, 0.3342, 0.2018], ["N", "2i", 0.4591, 0.3084, 0.5875], ["H", "2i", 0.0302, 0.2777, 0.6247], ["H", "2i", 0.226, 0.4928, 0.8914], ["H", "2i", 0.2601, 0.6801, 0.038], ["H", "2i", 0.2694, 0.4658, 0.3691], ["H", "2i", 0.2958, 0.9668, 0.8728], ["H", "2i", 0.3287, 0.9208, 0.4349], ["H", "2i", 0.4121, 0.8248, 0.6537], ["H", "2i", 0.4704, 0.2108, 0.031], ["Br", "2i", 0.098, 0.6033, 0.6255], ["Br", "2i", 0.2638, 0.9606, 0.1684]], "relaxed_in": "r²SCAN+rVV10", "starting_structure": "a measured one from the Crystallography Open Database"}, "ground_state": {"method": "r²SCAN+rVV10", "program": "our DFT code", "energy_above_hull_meV_per_atom": 311, "magnetic_order": "none"}, "run_times": {"this_property": ["Our DFT code, r²SCAN+rVV10 single point with Bader charges (54 atoms, 72 k-points): 36 s on 16 vCPUs (AMD EPYC)."]}}